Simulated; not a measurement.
{"formula": "RbSnSbSe3", "space_group": "P2_1/m", "property": "Mössbauer parameters", "of": {"nucleus": "119Sn"}, "method": {"name": "r²SCAN+rVV10", "program": "dft", "known_error": "In our tests its isomer shifts missed 27 measured ones by 0.12 mm/s on average, and its splittings were typically a quarter off, and too large for tin(II)."}, "notes": ["The parameters are for atoms at rest. Velocities are for the γ ray of 23.87 keV. The splitting has the sign of eQVzz, for the excited level's tabulated quadrupole moment Q of −132 mb (Stone, IAEA, INDC(NDS)-0833, 2021).", "The isomer shift is against CaSnO₃ or SnO₂, from the density at the nucleus by a straight line that is fitted to the measured shifts of 27 sites. How well it ranks similar crystals hasn't been tested.", "Spin–orbit coupling is left out, which can move the gradients at and beside Sn and Sb. In our tests it moved some heavy elements' by next to nothing, and Bi's in Bi₂Se₃ by over half.", "The remaining notes are on the crystal's structure and ground state.", "Without spin–orbit coupling, a narrow gap in r²SCAN+rVV10 of a compound of Sb, Te, Hg or Tl can be too wide as well as too narrow."], "structure": {"cell": {"a": 8.758, "b": 4.136, "c": 11.344, "beta": 110}, "sites": [["Rb", "2e", 0.2211, 0.25, 0.2623], ["Sn", "2e", 0.1434, 0.25, 0.5553], ["Sb", "2e", 0.629, 0.25, 0.1502], ["Se", "2e", 0.1248, 0.25, 0.7855], ["Se", "2e", 0.616, 0.25, 0.9073], ["Se", "2e", 0.6416, 0.25, 0.4217]], "relaxed_in": "r²SCAN+rVV10", "starting_structure": "a calculated one from the Alexandria database"}, "values": {"sites": {"Sn": {"isomer_shift_mm_per_s": 2.79, "quadrupole_splitting_mm_per_s": 0.92, "Vzz_1e21_V_per_m2": -11.1, "asymmetry": 0.06, "Vzz_axis": "at 52° to its shortest bond (to Se)"}}}, "ground_state": {"method": "r²SCAN+rVV10", "program": "dft", "energy_above_hull_meV_per_atom": 49, "magnetic_order": "none"}, "notes_on_the_results": {"notes": ["By Löwdin's projections, Sn's valence shell holds 1.64 s and 2.10 p electrons, of which the p orbital along the axis of Vzz holds 0.79 electrons, and the two across it 0.65 each on average. These counts move charge from anions to cations, so they compare only between sites with like neighbours, and to about 0.03 electron. In our tests an imbalance of under 0.2 electron followed the gradient poorly. In a few test crystals an s electron was worth about +3.6 mm/s of shift, and a p electron −0.4."]}, "run_times": {"this_property": ["r²SCAN+rVV10 single point with electric field gradients (12 atoms, 120 k-points): 14 s on 16 vCPUs (Intel Xeon).", "r²SCAN+rVV10 single point (12 atoms, 120 k-points): 30 s on 16 vCPUs (Intel Xeon).", "Together these used 12 vCPU-minutes."]}}